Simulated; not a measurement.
{"formula": "BiCuOSe", "space_group": "P4/nmm", "property": "sound speeds, the Debye temperature, and rough estimates of the thermal conductivity", "method": {"name": "Christoffel's equation for sound, starting from the crystal as relaxed in r²SCAN+D4", "program": "dft", "run_in": "r²SCAN+D4", "by_quantity": ["Debye temperature, longitudinal speed of sound, transverse speed of sound: r²SCAN+D4, from the elastic constants"], "in_general": "The elastic constants, from strained cells in the ground state's own method, give the speeds and the Debye temperature. Cahill's model gives the conductivity of a glass, and Slack's formula a rough one for the crystal, with no scattering calculated and the anharmonicity guessed from Poisson's ratio. In our test on 51 measured crystals, with r²SCAN's elastic constants, Slack's was typically off by a factor of 2.6, either way. The ground state's own program gives the stresses. Our own scripts fit the elastic constants to them, and apply the published formulas."}, "structure": {"origin_choice": 2, "cell": {"a": 3.904, "c": 8.967}, "sites": [["Bi", "2c", 0.25, 0.25, 0.3602], ["Cu", "2a", 0.75, 0.25, 0], ["O", "2b", 0.75, 0.25, 0.5], ["Se", "2c", 0.25, 0.25, 0.8269]], "relaxed_in": "r²SCAN+D4", "starting_structure": "a calculated one from the Materials Project"}, "values": {"longitudinal_sound_speed_of_a_polycrystal_in_km/s": 3.93, "shear_sound_speed_of_a_polycrystal_in_km/s": 2.01, "Debye_mean_of_the_sound_speeds_in_km/s": 2.23, "highest_sound_speed_in_any_direction_in_km/s": 4.25, "lowest_sound_speed_in_any_direction_in_km/s": 1.84, "acoustic_impedance_of_a_polycrystal_in_MRayl": 35.1, "Debye_temperature_from_the_elastic_constants_in_K": 258, "least_lattice_thermal_conductivity_at_300_K_by_Cahill's_model_in_W/(m_K)": 0.63, "lattice_thermal_conductivity_at_300_K_by_Slack's_formula_in_W/(m_K)": 2.8}, "notes_on_the_results": {"notes": ["Sound, from the elastic constants by the DFT code's r²SCAN+D4: in a polycrystal 3.93 km/s lengthwise and 2.01 in shear, from a bulk modulus of 90.2 GPa, a shear modulus of 36.0 GPa and a density of 8.93 g/cm³. Its acoustic impedance is 35.1 MRayl.", "The three waves' speeds in km/s are 4.24, 2.28 and 1.84 along a; 3.50, 1.84 and 1.84 along c. Over all directions they range from 1.84 to 4.25.", "Debye temperature: 258 K, from a mean speed of 2.23 km/s, which is over the single crystal's directions and weights the slowest waves most.", "Cahill's model gives 0.63 W/(m K) at 300 K for the conductivity that its lattice would have as a glass, which is roughly the least that it could have.", "Slack's formula gives 2.8 W/(m K) at 300 K, for 8 atoms in the primitive cell and a Grüneisen parameter of 1.93, which is only guessed from Poisson's ratio, 0.32. No scattering of phonons was calculated.", "A scan of these strained cells with the program dftd4 found no sharp step in D4."]}, "run_times": {"this_calculation": ["r²SCAN+D4 relaxation in a fixed cell for the elastic constants, 4 runs (8 atoms, 384 k-points): from 9 s (3 steps) to 48 s (5 steps) on 16 vCPUs (AMD EPYC), summing to 83 s.", "r²SCAN+D4 relaxation in a fixed cell for the elastic constants (8 atoms, 384 k-points, 1 step): 15 s on 4 vCPUs (AMD EPYC).", "dftd4, D4 dispersion coefficients under strain (8 atoms): 1 s on 4 vCPUs (AMD EPYC).", "Together these used 23 vCPU-minutes."]}}